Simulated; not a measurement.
{"step": "SiHCl* → SiCl* + H*", "face": "Mo₅Si₃(110)", "about": "Part of a network of reactions for the thermal atomic layer deposition of Mo5Si3 on itself. The slab was cut from the crystal at rev-vdW-DF2's lattice (a = 9.661, c = 4.905 Å), and is 6.8 Å thick, with its lowest 39% of atoms held and Si outermost. In rev-vdW-DF2 it had the lowest surface energy of 18 endings of 3 low-index faces that aren't polar, each in its smallest cell, at chemical potentials midway between those of the film's equilibria with its two neighbouring solids. In rev-vdW-DF2's tests of this slab with Cl, CO and an adatom, a finer k-mesh than the energies' moved an energy of adsorption by up to 0.01 eV (0.7%), a wider cell (where the site was the same) by 0.010 eV (0.5%), and more held layers by 0.11 eV (5.8%), where the percentages are of those energies' mean size.", "method": "Plane-wave PAW DFT in our DFT code. rev-vdW-DF2 made the structures and vibrations, from starts that learned potentials proposed, and r²SCAN+rVV10, optB88-vdW and RPBE are single points on those structures. optB88-vdW is close kin to rev-vdW-DF2, so their agreement shows little, and RPBE has no dispersion, so it binds large fragments too weakly. A star marks what is adsorbed. Each fragment is alone in its cell on a clean face, where a film that grows is crowded and rough. Energies are electronic, with no zero-point energy unless they say so. The slab is Mo30Si24, with its lowest 21 atoms held, in a cell of 1.01 nm² by 22.5 Å, with a dipole correction. Its k-mesh is 2×2 shifted for structures and 3×3 for energies, which are extrapolated from a Gaussian smearing of 0.2 eV. Each energy had a search for lower electronic states. rev-vdW-DF2's also tested for a magnet, and the other methods have spin only where it found one. Wavenumbers are with the slab held still, so by the reduced mass the stretch of a bond to one of its atoms is too low, by up to about half where that atom is much the lighter. Reactants and products are each at their lowest found, and apart, from runs that aren't among those timed here. Atoms count as bonded within 1.22 times the sum of their covalent radii plus 0.1 Å, and hollows of different stacking aren't told apart.", "search": "The learned potential PET-MAD began 18 scans and 40 guesses with the bonds half made, and refined the lowest, which it also tried at 24 other places. Another learned potential climbed from 32 copies of the lowest tops. DFT tried 3 of the lowest paths, and a lower one may exist. Moves between sites and conformers are taken to be faster than the step. One calculator jumped between all these structures, which is the likely cause of any warning on its trajectory's energy.", "known_errors": ["Against 15 barriers of small molecules on Ru, Rh, Ir and NiAl, derived from measurements (three are those of functionals that match molecular beams, one of them RPBE), the mean absolute error was 0.41 eV (46% of the mean size) in rev-vdW-DF2, 0.50 (55%) in r²SCAN+rVV10, 0.35 (39%) in optB88-vdW and 0.16 (18%) in RPBE. On average rev-vdW-DF2 put the 7 from the gas 0.56 eV (77%) too low, the 5 splittings on the surface 0.29 eV (31%) too low and the 3 recombinations 0.28 eV (22%) too high. In rev-vdW-DF2, 29 differences between them of over 0.2 eV (0.87 on average) were 58% off, and 86% had the right sign. So rev-vdW-DF2 missed our pass mark (0.2 eV and 25%, with differences under 50% off and 85% right in sign). RPBE met it. Trends between faces are barely tested. No measured case had a halogen, a precursor or a large ligand, or was on Mo or a silicide.", "A random 162 steps were searched again on PET-MAD alone, about three times as hard and from another seed. In rev-vdW-DF2 its top was over 0.1 eV lower (about 14% of a typical barrier) in 24, and that much higher in 11. Only 10 of the lower ones were converged saddles that lead to the products, and those were at most 0.5 eV lower.", "As a test of the program alone, VASP made r²SCAN+rVV10 single points on the same structures for 1099 steps of smaller fragments without spin. Its barriers differed from our DFT code's by a mean 0.004 eV (0.6% of their mean size), and by at most 0.03."], "outcome": "The top is a saddle that was converged on DFT's forces, with a negative curvature along its mode. DFT relaxations from its two sides gave the structures before and after it. Those could stop at 0.05 eV/Å, so either may be a shelf and no true minimum.", "top_above_the_reactants_eV": {"rev-vdW-DF2": 0.56, "r²SCAN+rVV10": 0.44, "optB88-vdW": 0.64, "RPBE": 0.4, "range": "0.24 eV, 47% of their mean size (0.20 eV without RPBE)"}, "reaction_energy_eV": {"rev-vdW-DF2": -0.23, "r²SCAN+rVV10": -0.28, "optB88-vdW": -0.17, "RPBE": -0.23, "range": "0.11 eV, 48% of their mean size (0.11 eV without RPBE)", "signs": "agree"}, "rates": {"about": "By transition-state theory, at kT/h over the highest in free energy of the top and the two sides, with no tunnelling, diffusion or count of equivalent paths. Where two fragments meet, a constant is per site, and is to be multiplied by both coverages. The adsorbate's atoms vibrate harmonically on a rigid slab, with imaginary modes and those under 50 cm⁻¹ raised to that, which understates the entropy of what is loosely bound.", "°C": [200, 300, 400], "forward": {"rev-vdW-DF2_zero_point_change_to_the_top_eV": -0.05, "rev-vdW-DF2_prefactor_over_the_top_at_300_°C_per_s": "2.4e+12", "log10_rate_constant_per_s": {"rev-vdW-DF2": [6.9, 7.9, 8.6], "r²SCAN+rVV10": [8.2, 9.0, 9.5], "optB88-vdW": [6.1, 7.2, 8.0], "RPBE": [8.6, 9.3, 9.8], "range": [2.5, 2.1, 1.8], "range_without_RPBE": [2.1, 1.8, 1.5]}}, "backward": {"rev-vdW-DF2_zero_point_change_to_the_top_eV": -0.04, "rev-vdW-DF2_prefactor_over_the_top_at_300_°C_per_s": "3.3e+12", "log10_rate_constant_per_s": {"rev-vdW-DF2": [4.4, 5.9, 6.9], "r²SCAN+rVV10": [5.2, 6.5, 7.4], "optB88-vdW": [4.2, 5.7, 6.8], "RPBE": [6.1, 7.2, 8.0], "range": [1.9, 1.5, 1.2], "range_without_RPBE": [1.0, 0.8, 0.6]}}}, "in_rev-vdW-DF2": {"apart": {"SiHCl*": "Si to 2 Mo", "H*": "H to 2 Mo", "SiCl*": "Si to 2 Mo and 1 Si"}, "along_the_path": {"before": {"eV_against_the_top_on_the_structures_mesh": 0.0, "parting_Si1–H2_Å": 1.74, "bonded": "Si to 1 Mo and 2 Si; H to 1 Mo"}, "top": {"eV_against_the_top_on_the_structures_mesh": 0.0, "parting_Si1–H2_Å": 1.86, "bonded": "Si to 1 Mo and 2 Si; H to 1 Mo"}, "after": {"eV_against_the_top_on_the_structures_mesh": -0.14, "parting_Si1–H2_Å": 2.53, "bonded": "Si to 1 Mo and 2 Si; H to 2 Mo"}}, "at_the_top": {"bonds_to_the_slab_Å": {"Si1–Si(s)": [2.28, 2.28], "Si1–Mo(s)": [2.52], "H2–Mo(s)": [1.8]}, "own_bonds_Å": {"Si1–H2": 1.86, "Si1–Cl3": 2.06}, "bader_charge_e": -0.29, "bader_charges_e": {"Si1": 0.8, "H2": -0.37, "Cl3": -0.72}, "work_function_eV": {"clean": 4.92, "with_it": 4.83}, "d_band_centre_of_the_bonded_atoms_when_clean_eV": -0.32, "largest_move_of_a_slab_atom_Å": 0.19, "wavenumbers_cm-1": "148i 54 95 244 280 300 503 600 1614", "structure_Å": "Si1 0.00 0.00 1.41; H2 -1.18 -1.26 0.71; Cl3 -0.47 -0.50 3.35; Mo(s) -0.65 -0.70 -0.92; Si(s) -0.11 1.85 0.09; Si(s) 1.86 0.03 0.09"}}, "run_times": ["a search for a fragment's poses with the learned potential PET-MAD (57 atoms): 150 s on 16 vCPUs (AMD EPYC).", "a search for a step's saddles with the learned potential PET-MAD (57 atoms): 605 s on 16 vCPUs (Intel Xeon).", "rev-vdW-DF2 search for a saddle and its ends in our DFT code, with the learned potential PET-MAD choosing the steps (57 atoms): 285 s on 16 vCPUs (AMD EPYC).", "rev-vdW-DF2 relaxation of a slab in our DFT code (54 atoms): 20 s on 16 vCPUs (AMD EPYC).", "rev-vdW-DF2 single point on a slab in our DFT code, with a search for lower electronic states, 3 runs (54 to 57 atoms): 14 to 187 s each on 16 vCPUs (AMD EPYC, Intel Xeon).", "r²SCAN+rVV10 single point on a slab in our DFT code, with a search for lower electronic states, 2 runs (54 to 57 atoms): 72 to 105 s each on 16 vCPUs (Intel Xeon).", "optB88-vdW single point on a slab in our DFT code, with a search for lower electronic states, 2 runs (54 to 57 atoms): 19 to 26 s each on 16 vCPUs (AMD EPYC).", "RPBE single point on a slab in our DFT code, with a search for lower electronic states, 2 runs (54 to 57 atoms): 16 to 32 s each on 16 vCPUs (AMD EPYC, Intel Xeon).", "searches for saddles and their ends with a learned potential, and not DFT (57 atoms): 7 s on one shared H100.", "rev-vdW-DF2 force constants of an adsorbate by finite differences in our DFT code (57 atoms): 216 s on 16 vCPUs (AMD EPYC)."]}